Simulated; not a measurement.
{"formula": "CsTlZrF6", "space_group": "P312", "property": "refractive index and optical absorption", "method": {"name": "r²SCAN by independent particles, moved to HSE06's gap, without excitons, local fields, phonons or spin–orbit coupling", "program": "dft", "known_error": "In our tests on 54 crystals with direct gaps over 1.2 eV, it missed the refractive index measured below the gap by 3% on average, while Abbe numbers were about a quarter too high, and absorption near the edge was often only half the measured."}, "notes": ["If p, d or f levels of Tl form a band edge, spin–orbit coupling mixes them, which can shrink the spread between polarisations.", "The onsets share the error of HSE06's gap. In our tests on ten halides of Tl or Pb, HSE06 without spin–orbit coupling missed the measured gap by 0.3 eV on average, either way.", "In our tests on five halides of Tl or Pb, HSE06's gap with the coupling was 0.4 to 1.0 eV narrower than the measured one.", "The remaining notes are on the crystal's structure and ground state.", "The gap of a halide in r²SCAN is typically 25 to 35% too narrow, by our tests.", "With spin–orbit coupling a gap in r²SCAN is usually too narrow, so it needn't be nearer the real one than the gap without."], "caution": "Some of these results are doubtful; see the notes after them.", "structure": {"cell": {"a": 6.649, "c": 5.585}, "sites": [["Cs", "1a", 0, 0, 0], ["Tl", "1d", "1/3", "2/3", 0.5], ["Zr", "1f", "2/3", "1/3", 0.5], ["F", "6l", 0.4162, 0.0797, 0.7022]], "relaxed_in": "r²SCAN", "starting_structure": "a calculated one from the Alexandria database"}, "values": {"refractive_index_at_long_wavelengths": 1.51, "electronic_permittivity": 2.28, "refractive_index_at_589_nm": 1.53, "refractive_index_at_589_nm_by_polarisation": {"across c": 1.54, "along c": 1.51}, "birefringence_at_long_wavelengths": 0.025, "birefringence_at_589_nm": 0.025, "abbe_number": 46, "onset_of_direct_absorption_at_1_per_μm_eV": 6.42, "onset_above_band_gap_eV": 0.15, "onset_of_direct_absorption_at_10_per_μm_eV": 6.43, "direct_absorption_at_589_nm_per_μm": 0, "efficiency_of_an_ideal_solar_cell_0.5_μm_thick_by_direct_absorption_percent": 0.0}, "ground_state": {"method": "r²SCAN", "program": "dft", "energy_above_hull_meV_per_atom": 51, "magnetic_order": "none"}, "notes_on_the_results": {"notes": ["Every transition is moved up by 0.72 eV, which makes the least direct gap 6.42 eV, as in HSE06. The band gap in HSE06 is 6.26 eV, and without phonons nothing is absorbed between the two.", "The transition across r²SCAN's least direct gap, at A, is allowed: its Kane energy 2|p|²/m is 1.72 eV, as a mean over polarisations (0.00 across c and 5.2 along c).", "Some polarisation reaches 1 per μm at 6.42 eV, and at 7.00 eV all of them do, a spread of 0.58 eV. By axis, it is first reached at 7.00 eV across c and 6.42 eV along c.", "Up to 13 eV, the mean ε₂, smoothed by 0.1 eV, has 6 peaks, of which the lowest in energy and the most prominent are 0.95 at 6.5 eV, 2.8 at 7.2 eV, 2.3 at 8.1 eV and 4.0 at 9.1 eV.", "Spin–orbit coupling, which is left out, narrows the least direct gap by 0.23 eV, and may move the onsets by as much."]}, "run_times": {"this_property": ["HSE06 single point with band energies (9 atoms, 36 k-points, bands at 3 k-points): 11 s on 16 vCPUs (AMD EPYC).", "r²SCAN single point with independent-particle optics (9 atoms, 96 k-points, 86 bands, k·p interpolation between the k-points): 31 s on 4 vCPUs (Intel Xeon).", "r²SCAN single point with independent-particle optics (9 atoms, 96 k-points, 1 k-point for the optics, 31 empty bands): 13 s on 4 vCPUs (Intel Xeon).", "Together these used 5.9 vCPU-minutes."]}}